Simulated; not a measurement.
{"formula": "Sc3Te4", "space_group": "C2/m", "property": "magnetic ground state among collinear orders", "method": {"name": "r²SCAN+rVV10", "program": "dft", "known_error": "On metals with no moment on V to Ni or in an f shell in our tests, it told rightly whether a magnet has a net moment or is an antiferromagnet in 4 of 7, gave moments to 7 of 18 that have no magnetic order, and made weak magnets' moments several times too large. Its competing phases and elements may have used one too. Put on one zero, their energies agreed within 0.13 meV per atom in nine of ten, but about one magnetic run in fifty ended in another state."}, "notes": ["The moments are spins alone, and a site's is that within a sphere whose radius is about 0.4 of its atom's shortest bond.", "A label such as Sc1 counts that element's sites, in the structure's order.", "The values with spin–orbit coupling rest on a further run, with no atom moved and the spins started along c. All the others leave it out."], "caution": "Some of these results are doubtful; see the notes after them.", "values": {"magnetic_order": "antiferromagnetic", "kind_of_order_is_decided_in_this_method": false, "net_moment_μB_per_formula_unit": 0.0, "site_moments_μB": {"Sc1": [0.18, -0.18], "Sc2": [0.09, -0.09]}, "with_spin_orbit": {"sizes_of_spin_moments_μB": {"Sc": {"from": 0.1, "to": 0.2}}}, "without_it_on_the_same_k_points": {"sizes_of_spin_moments_μB": {"Sc": {"from": 0.1, "to": 0.2}}}, "list_of_orders": [{"order": "the ground state's order (spins opposed in all of the Sc1–Sc1 pairs at 7.21 Å and all at 7.88 Å)", "energy_meV_per_magnetic_atom": -1.9}, {"order": "spins opposed in all of the Sc1–Sc1 pairs at 7.21 Å and none at 7.88 Å", "energy_meV_per_magnetic_atom": -0.2}, {"order": "parallel spins", "energy_meV_per_magnetic_atom": 0}, {"order": "no moments", "energy_meV_per_magnetic_atom": 2.1}]}, "structure": {"cell": {"a": 15.221, "b": 4.114, "c": 7.209, "beta": 117.87}, "sites": [["Sc", "2a", 0, 0, 0], ["Sc", "4i", 0.254, 0, 0.2735], ["Te", "4i", 0.1182, 0, 0.4528], ["Te", "4i", 0.3709, 0, 0.0373]], "relaxed_in": "r²SCAN+rVV10", "starting_structure": "a calculated one from the Alexandria database"}, "ground_state": {"method": "r²SCAN+rVV10", "program": "dft", "energy_above_hull_meV_per_atom": 5}, "notes_on_the_results": {"notes": ["By their coarse meshes of k-points, the list's energies can be several meV off.", "The crystal lies 5 meV per atom above another structure of this formula, one built by analogy with a form of Y₃Te₄, in space group Pbam.", "The magnetic order is undecided, since the lowest states are too close to rank with confidence. One of them has a net moment of 0.4 μB per formula unit, and the values are for another. Spins are parallel out to 4.11 Å, and opposed in all of the Sc2–Sc2 pairs at 4.40 Å and in none of the Sc1–Sc2 pairs at 5.23 Å. DFT often gives a metal weak moments that the real one lacks, so this one's may not be real.", "This is the lowest state found from seven collinear starts. The list's distances and energies, per Sc, are from rougher runs with fewer k-points, on the structure relaxed from parallel spins. With the full k-points, and relaxed only where that promised a gain, this state lies 2.1 meV per Sc below parallel spins. Relaxing this order promised next to no gain, so its structure is the one to which the parallel start relaxed."]}}